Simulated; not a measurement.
{"formula": "KGaZrCl6", "space_group": "P4_2nm", "property": "Bader charges", "method": {"name": "r²SCAN+rVV10, with Bader's analysis of the density", "program": "our DFT code", "known_error": "In our tests on over 100 crystals, our DFT code's and VASP's mean charges of an element differed by 0.01 e in the median, and by about 0.3 e at most, in perchlorates, where our DFT code's match a calculation with all the electrons."}, "notes": ["A Bader charge is not an oxidation state: in a salt it's usually smaller, and in an alloy it also counts how the atoms share the space.", "Our own script averages the atoms' charges, and gives any maximum of the density on a bond between two like atoms of a non-metal or metalloid to those atoms.", "The remaining notes are on the crystal's structure and ground state.", "The gap of a halide in r²SCAN+rVV10 is typically 25 to 35% too narrow, by our tests."], "values": {"mean_charges_e": {"K": 0.87, "Ga": 0.8, "Zr": 2.46, "Cl": -0.69}, "mean_basin_volumes_Å3": {"K": 21.1, "Ga": 24.1, "Zr": 11.7, "Cl": 34.7}}, "structure": {"cell": {"a": 6.687, "c": 12.519}, "sites": [["K", "2a", 0, 0, 0], ["Ga", "2a", 0, 0, 0.3337], ["Zr", "2a", 0, 0, 0.6614], ["Cl", "4c", 0.1782, 0.1782, 0.514], ["Cl", "4c", 0.1869, 0.1869, 0.7994], ["Cl", "4c", 0.2397, 0.2397, 0.1633]], "relaxed_in": "r²SCAN+rVV10", "starting_structure": "a calculated one from the Alexandria database"}, "ground_state": {"method": "r²SCAN+rVV10", "program": "our DFT code", "energy_above_hull_meV_per_atom": 79, "magnetic_order": "none"}, "notes_on_the_results": {"notes": ["The basins leave out 5% of the cell, where the density is under 0.001 electrons per bohr³."]}, "run_times": {"this_property": ["Our DFT code, r²SCAN+rVV10 single point with Bader charges (18 atoms, 64 k-points): 68 s on 4 vCPUs (Intel Xeon)."]}}